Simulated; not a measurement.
{"formula": "HoVO4", "space_group": "I4_1/amd", "property": "the elastic constants, and the bulk, shear and Young's moduli", "method": {"name": "small strains, starting from the crystal as relaxed in r²SCAN+rVV10", "program": "our DFT code", "run_in": "r²SCAN+rVV10", "as_run": ["Our DFT code strained the relaxed crystal, in r²SCAN+rVV10."], "in_general": "The cell is strained slightly along each independent direction, its atoms are relaxed, and the elastic constants are read from the stresses, in the ground state's own method and magnetic order. The moduli are Hill's means for a dense polycrystal at 0 K. They say how a perfect crystal gives at first, and nothing of when it yields or breaks. Our DFT code, VASP or ABINIT gives the forces and stresses, and our own scripts fit the constants to them. Outside our DFT code they also relax the atoms, and they correct VASP's stress for its cutoff.", "caveats": ["Our PAW files hold the 4f electrons of Ho in the core, as those of a trivalent ion, so its 4f moments and levels are left out unless a method treats that shell by name."]}, "notes": ["Our DFT code strained the relaxed crystal, in r²SCAN+rVV10."], "caution": "Some of these results are doubtful; see the notes after them.", "structure": {"origin_choice": 2, "cell": {"a": 7.064, "c": 6.239}, "sites": [["Ho", "4a", 0, 0.75, 0.125], ["V", "4b", 0, 0.25, 0.375], ["O", "16h", 0, 0.0648, 0.2]], "relaxed_in": "r²SCAN+rVV10", "starting_structure": "a measured one from the Crystallography Open Database"}, "values": {"bulk_modulus_in_GPa": 153, "shear_modulus_in_GPa": 56, "Young's_modulus_in_GPa": 151}, "notes_on_the_results": {"notes": ["Elastic constants in GPa (atoms relaxed under strains of about 1%, x along a and y in the plane of a and b): C₁₁ = 282, C₁₂ = 56.0, C₁₃ = 94.3, C₃₃ = 340, C₄₄ = 51.1, C₆₆ = 18.6.", "A polycrystal, by Hill's mean: bulk modulus 153 GPa, shear modulus 56.5 GPa, Young's modulus 151 GPa, Poisson's ratio 0.34. The crystal is so anisotropic that the mean is only a rough guide, since Reuss's and Voigt's bounds put the shear modulus between 44.9 and 68.1 GPa."]}, "run_times": {"this_calculation": ["Our DFT code, r²SCAN+rVV10 relaxation in a fixed cell for the elastic constants, 4 runs (12 atoms, 5×5×5 k-mesh): from 7 s (4 steps) to 12 s (5 steps) on 16 vCPUs, summing to 41 s."]}}